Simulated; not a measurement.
{"formula": "Cs2TeBr6", "space_group": "Fm-3m", "property": "band gap under pressure", "method": {"name": "r²SCAN+rVV10, from cells of slightly less and more volume with the shape and atoms relaxed, at 0 K", "program": "dft", "known_error": "In our tests of r²SCAN on nine mostly stiff crystals without moments, the gap's dE/d ln V was on average 1.0 eV from the measured one and its dE/dP 7 meV per GPa, though a soft crystal's error per GPa can be many times that."}, "notes": ["The slopes leave out spin–orbit coupling, which can change them.", "The remaining notes are on the crystal's structure and ground state.", "The gap of a halide in r²SCAN+rVV10 is typically 25 to 35% too narrow, by our tests."], "values": {"gap_slope_with_pressure_meV_per_GPa": -146, "gap_slope_with_log_volume_eV": 2.26, "least_direct_gap_slope_with_log_volume_eV": 1.33, "hydrostatic_bulk_modulus_GPa": 15.4}, "measured": ["Measured: bulk modulus 14 GPa (powder, synchrotron X-ray diffraction to 10.3 GPa in neon)."], "structure": {"cell": {"a": 10.866}, "sites": [["Cs", "8c", 0.25, 0.25, 0.25], ["Te", "4a", 0, 0, 0], ["Br", "24e", 0.2499, 0, 0]], "relaxed_in": "r²SCAN+rVV10", "starting_structure": "a measured one from the Crystallography Open Database"}, "ground_state": {"method": "r²SCAN+rVV10", "program": "dft", "energy_above_hull_meV_per_atom": 0, "band_gap_eV": 2.1, "band_gap_with_spin_orbit_eV": 2.01, "magnetic_order": "none"}, "notes_on_the_results": {"notes": ["With 2% less and more volume (steps of 0.02 in ln V), and the shape and atoms relaxed, the pressure changes by +0.33 and −0.29 GPa, which is a bulk modulus of 15.4 GPa.", "The r²SCAN+rVV10 gap changes by −46 meV when squeezed and by +45 meV when stretched, so dE/d ln V is 2.26 eV and dE/dP is −146.1 meV per GPa.", "The least direct gap changes by −27 meV when squeezed and by +27 meV when stretched, so its dE/d ln V is 1.33 eV and its dE/dP is −86.1 meV per GPa."]}, "run_times": {"this_property": ["r²SCAN+rVV10 relaxation in a fixed cell, 2 runs (9 atoms, 5×5×5 k-mesh): 13 s (2 steps) and 17 s (3 steps) on 4 vCPUs (AMD EPYC).", "r²SCAN+rVV10 relaxation in a fixed cell (9 atoms, 5×5×5 k-mesh, 3 steps): 9 s on 16 vCPUs (AMD EPYC).", "r²SCAN+rVV10 single point with band energies, 3 runs (9 atoms, 3×3×3 k-mesh, bands at 10 k-points): 8 to 9 s each on 4 vCPUs (AMD EPYC), summing to 25 s.", "Together these used 6.1 vCPU-minutes."]}}